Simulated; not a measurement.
{"formula": "Ni2Fe3Nb(PO4)6", "space_group": "R3", "property": "refractive index and optical absorption", "method": {"name": "r²SCAN+U by independent particles, moved to HSE06's gap, without excitons, local fields, phonons or spin–orbit coupling", "program": "dft", "known_error": "We have no test on magnets, and in our tests on 54 other crystals with direct gaps over 1.2 eV, it missed the refractive index measured below the gap by 3% on average."}, "notes": ["In a magnet one shift for all transitions is crude, and those within an ion's own shell, which colour many such crystals, are missing.", "The onsets share the error of HSE06's gap. In our tests on 44 magnetic insulators of 3d metals, HSE06 missed the measured gap, mostly an edge of absorption, by 0.7 eV on average, and was usually too wide.", "The remaining notes are on the crystal's structure and ground state.", "In our tests on oxides, the gap in r²SCAN with a U missed measured ones by 0.5 eV on average, and was about as often too wide as too narrow.", "r²SCAN+U can choose the wrong magnetic order, or give one to a crystal that really has none."], "caution": "The crystal's structure or ground state is in some doubt; see the notes after the results.", "structure": {"cell": {"a": 8.59, "c": 20.488}, "sites": [["Ni", "3a", 0, 0, -0.0018], ["Ni", "3a", 0, 0, 0.495], ["Fe", "3a", 0, 0, 0.1398], ["Fe", "3a", 0, 0, 0.3508], ["Fe", "3a", 0, 0, 0.6373], ["Nb", "3a", 0, 0, 0.8509], ["P", "9b", 0.0041, 0.7086, 0.2446], ["P", "9b", 0.0332, 0.366, 0.4081], ["O", "9b", 0.003, 0.8035, 0.3064], ["O", "9b", 0.0124, 0.1955, 0.8025], ["O", "9b", 0.0095, 0.8308, 0.9185], ["O", "9b", 0.0199, 0.1843, 0.4214], ["O", "9b", 0.1398, 0.4647, 0.3488], ["O", "9b", 0.1451, 0.6822, 0.8503], ["O", "9b", 0.1664, 0.4873, 0.7356], ["O", "9b", 0.169, 0.6856, 0.2351]], "relaxed_in": "r²SCAN+U (U = 2.4 eV on Ni and 2.5 eV on Fe)", "starting_structure": "a calculated one from the Materials Project"}, "values": {"refractive_index_at_long_wavelengths": 1.81, "electronic_permittivity": 3.26, "refractive_index_at_589_nm": 1.85, "refractive_index_at_589_nm_by_polarisation": {"across c": 1.85, "along c": 1.86}, "birefringence_at_long_wavelengths": 0.015, "birefringence_at_589_nm": 0.011, "abbe_number": 24, "onset_of_direct_absorption_at_1_per_μm_eV": 4.18, "onset_above_band_gap_eV": 0.13, "onset_of_direct_absorption_at_10_per_μm_eV": 4.35, "direct_absorption_at_589_nm_per_μm": 0, "efficiency_of_an_ideal_solar_cell_0.5_μm_thick_by_direct_absorption_percent": 0.0}, "ground_state": {"method": "r²SCAN+U", "program": "dft", "energy_above_hull_meV_per_atom": 26, "magnetic_order": "ferrimagnetic", "kind_of_order_is_decided_in_this_method": false}, "notes_on_the_results": {"notes": ["Every transition is moved up by 1.14 eV, which makes the least direct gap 4.05 eV, as in HSE06. That is also its band gap.", "The transition across r²SCAN+U's least direct gap, at Γ, is forbidden or nearly so: its Kane energy 2|p|²/m is under 0.01 eV. The first transition at that point whose mean Kane energy is 1 eV or more lies 1.40 eV higher.", "Some polarisation reaches 1 per μm at 4.17 eV, and at 4.31 eV all of them do, a spread of 0.15 eV. By axis, it is first reached at 4.17 eV across c and 4.31 eV along c.", "Up to 11 eV, the mean ε₂, smoothed by 0.1 eV, has a peak of 3.1 at 5.4 eV.", "The remaining notes are on the crystal's structure and ground state.", "The magnetic order is undecided, since the lowest states are too close to rank with confidence."]}, "run_times": {"this_property": ["HSE06 single point with band energies (36 atoms, 16 k-points, bands at 2 k-points, spin-polarised): 1.9 min on 16 vCPUs (AMD EPYC).", "r²SCAN+U single point with independent-particle optics (36 atoms, 98 k-points, 264 bands, k·p interpolation between the k-points, spin-polarised): 1.8 min on 16 vCPUs (AMD EPYC).", "r²SCAN+U single point with independent-particle optics (36 atoms, 98 k-points, 1 k-point for the optics, 84 empty bands, spin-polarised): 2.0 min on 16 vCPUs (AMD EPYC).", "Together these used 91 vCPU-minutes."]}}